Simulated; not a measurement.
{"formula": "Cs2Cu2CrTe4", "space_group": "C2/m", "property": "band gap", "method": {"name": "HSE06, without phonons or spin–orbit coupling", "program": "dft", "known_error": "In our tests HSE06 left no gap in two magnets that are measured to have one of about 1 eV or more."}, "notes": ["The calculation keeps the crystal's symmetry, so it could miss a gap that needs orbitals or charges to order, or atoms to pair.", "The remaining notes are on the crystal's structure and ground state.", "r²SCAN+rVV10 can give a metal moments that are too large, or that the real one lacks, and can choose the wrong order."], "caution": "The crystal's structure or ground state is in some doubt; see the notes after the results.", "structure": {"cell": {"a": 15.635, "b": 4.11, "c": 8.76, "beta": 108.32}, "sites": [["Cs", "4i", 0.1315, 0, 0.5583], ["Cu", "4i", 0.3049, 0, 0.0125], ["Cr", "2a", 0, 0, 0], ["Te", "4i", 0.1858, 0, 0.164], ["Te", "4i", 0.4764, 0, 0.1965]], "relaxed_in": "r²SCAN+rVV10", "starting_structure": "a calculated one from the Alexandria database"}, "values": {"band_gap_eV": 0.0}, "ground_state": {"method": "r²SCAN+rVV10", "program": "dft", "energy_above_hull_meV_per_atom": 9, "band_gap_eV": 0.0, "band_gap_with_spin_orbit_eV": 0.0, "magnetic_order": "ferromagnetic", "kind_of_order_is_decided_in_this_method": false}, "notes_on_the_results": {"notes": ["Neither spin has a gap at the Fermi level in HSE06.", "The remaining notes are on the crystal's structure and ground state.", "The magnetic order is undecided, since the lowest states are too close to rank with confidence."]}, "run_times": {"this_property": ["HSE06 single point with band energies, 2 runs (9 atoms, 60 k-points, bands at 9 k-points, spin-polarised): 48 to 89 s each on 16 vCPUs.", "PBEsol+U single point, 6 runs (9 atoms, 10 k-points, spin-polarised): 6 to 18 s each on 4 vCPUs (Intel Xeon), summing to 75 s.", "PBEsol+U search for the lowest filling of the orbitals (9 atoms, 10 k-points, spin-polarised, light settings): 63 s on 4 vCPUs (Intel Xeon).", "Together these used 46 vCPU-minutes."]}}